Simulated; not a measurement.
{"formula": "La6ZnGe2", "space_group": "Immm", "property": "relaxed structure and formation energy", "method": {"name": "r²SCAN", "program": "dft", "known_error": "On alloys and other crystals with few anions or none in our tests, it missed measured formation enthalpies by 0.05 eV per atom and volumes by 1.5% on average. Its competing phases and elements may have used any of our builds. Put on one zero, their energies agreed within 0.13 meV per atom in nine of ten, but about one magnetic run in fifty ended in another state."}, "notes": ["A learned potential took the relaxation's first steps, and DFT finished it. No distortion of lower symmetry was looked for, except any that an order of spins or orbitals brings, so the crystal may be unstable against one.", "The hull is built from a list of measured and predicted phases of these elements, in the same method. Most of those were relaxed by a learned potential and then loosely by DFT, which in a few left the potential's cell as it was.", "The states at the Fermi level are averaged over about 0.1 eV.", "A label such as La1 counts that element's sites, in the structure's order.", "The formation energy is relative to double hcp La, hcp Zn and diamond Ge.", "Our list of phases has no other structure of this formula, so none was compared."], "values": {"formation_energy_eV_per_atom": -0.525, "energy_above_hull_meV_per_atom": 67, "cohesive_energy_eV_per_atom": 4.17, "band_gap_eV": 0.0, "states_at_fermi_level_per_eV_per_atom": 0.84, "unenhanced_sommerfeld_coefficient_mJ_per_K2_per_mol_of_atoms": 1.98, "density_g_per_cm3": 6.19, "volume_Å3_per_atom": 31.11, "magnetic_order": "none", "dimensions_of_bonding": 3, "is_polar": false, "nearest_neighbours_Å": {"Ge–Ge": 2.52, "La–Ge": 3.08, "La–Zn": 3.2}, "neighbours": {"La1": "2 Ge at 3.14 and 3.47 Å, 2 Zn at 3.26 and 3.41 Å and 9 La at 3.70 to 4.05 Å", "La2": "3 Ge (1 at 3.08 and 2 at 3.19 Å), 1 Zn at 3.46 Å and 9 La at 3.50 to 3.98 Å", "La3": "1 Zn at 3.20 Å, 3 Ge (1 at 3.20 and 2 at 3.22 Å) and 9 La at 3.54 to 3.98 Å", "Zn1": "8 La (4 at 3.20 and 4 at 3.41 Å)", "Zn2": "8 La (4 at 3.26 and 4 at 3.46 Å)", "Ge1": "8 La (2 at 3.14, 4 at 3.19 and 2 at 3.20 Å)", "Ge2": "1 Ge at 2.52 Å and 8 La (2 at 3.08, 4 at 3.22 and 2 at 3.47 Å)"}, "shortest_distances_of_other_pairs_Å": {"Zn–Ge": 3.55}, "lowest_mixture_of_other_formulas": [{"formula": "La7Ge3", "space_group": "P6_3mc", "share_of_atoms": 0.494, "formation_energy_eV_per_atom": -0.696, "structure_is_from": "Alexandria"}, {"formula": "La2Zn", "space_group": "I4/mmm", "share_of_atoms": 0.333, "formation_energy_eV_per_atom": -0.242, "structure_is_by_analogy": true}, {"formula": "La4Ge3", "space_group": "I-43d", "share_of_atoms": 0.173, "formation_energy_eV_per_atom": -0.974, "structure_is_by_analogy": true}], "energy_above_that_mixture_meV_per_atom": 67}, "structure": {"cell": {"a": 10.083, "b": 10.479, "c": 10.6}, "sites": [["La", "8l", 0, 0.1933, 0.2586], ["La", "8m", 0.296, 0, 0.3347], ["La", "8n", 0.2642, 0.1687, 0], ["Zn", "2a", 0, 0, 0], ["Zn", "2c", 0.5, 0.5, 0], ["Ge", "4g", 0, 0.3386, 0], ["Ge", "4j", 0.5, 0, 0.1188]], "relaxed_in": "r²SCAN", "before_relaxation": {"source": "a calculated one from the Alexandria database", "space_group": "Immm", "cell": {"a": 10.115, "b": 10.387, "c": 10.593}, "sites": [["La", "8l", 0, 0.1952, 0.2579], ["La", "8m", 0.2949, 0, 0.3327], ["La", "8n", 0.266, 0.1709, 0], ["Zn", "2a", 0, 0, 0], ["Zn", "2c", 0.5, 0.5, 0], ["Ge", "4g", 0, 0.3424, 0], ["Ge", "4j", 0.5, 0, 0.1201]]}}, "notes_on_the_results": {"notes": ["No lower state came from starting with parallel or opposed spins."]}, "run_times": {"relaxation_and_ground_state": ["The learned potential PET-MAD, first guess at the structure, which DFT may not use (18 atoms): 12 s on 4 vCPUs (AMD EPYC).", "r²SCAN single point (18 atoms, 3×3×3 k-mesh, spin-polarised): 2.0 min on 4 vCPUs (Intel Xeon).", "r²SCAN single point, 16 runs: from 8 s (18 atoms, 96 k-points, light settings) to 7.3 min (18 atoms, 96 k-points, spin-polarised, light settings) on 16 vCPUs, summing to 17 min.", "r²SCAN relaxation (18 atoms, 72 k-points, 6 steps): 18 s on 16 vCPUs (AMD EPYC).", "r²SCAN single point with band energies (18 atoms, 96 k-points, bands at 107 k-points): 29 s on 16 vCPUs (AMD EPYC).", "Together these used 5.0 vCPU-hours."]}}